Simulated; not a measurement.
{"formula": "NbC", "space_group": "Fm-3m", "property": "phonon-limited electrical resistivity", "method": {"name": "Harmonic phonons and their coupling to the electrons by linear response in r²SCAN, without spin–orbit coupling, and then the Boltzmann equation, whose result our own script scales to the converged plasma energy", "program": "dft", "known_error": "In our tests it gave 0.35 to 1.6 times the measured resistivities of 37 compounds, and typically 0.85 times."}, "notes": ["The mesh of phonons stands for a supercell 16 Å wide. The electrons' smearing of 0.4 eV, with which the phonons were calculated, can hide a weak charge-density wave.", "The wire is a square one along an edge of the cubic cell, whose walls scatter every electron diffusely. Wires in other directions may differ: in our two tests on cubic metals, they gave up to 7% more in NiAl, and about twice as much in ReO₃.", "In our tests on 20 superconductors, λ in r²SCAN was typically 1.5 times the value inferred from experiment."], "values": {"resistivity_300K_microohm_cm": 23, "resistivity_rise_300K_percent_per_K": 0.4, "resistivity_77K_microohm_cm": 3.0, "resistivity_of_8nm_wire_along_best_of_three_axes_300K_microohm_cm": 28, "current_weighted_mean_free_path_300K_nm": 3.2, "drude_lifetime_300K_fs": 3.6, "electronic_thermal_conductivity_by_wiedemann_franz_300K_W_per_m_K": 31, "plasma_energy_eV": 7.7, "root_mean_square_fermi_speed_1e6_m_per_s": 0.85, "states_of_both_spins_at_fermi_level_per_eV_per_atom": 0.35, "electron_phonon_coupling_lambda": 1.0, "transport_electron_phonon_coupling": 1.34, "phonon_energy_below_which_half_of_the_transport_coupling_lies_meV": 19, "phonon_energy_below_which_half_of_the_resistivity_at_77K_lies_meV": 17}, "measured": ["Measured: electron–phonon coupling constant 0.61.", "Measured: electron–phonon coupling constant 0.7 (NaCl type, by McMillan's formula, derived from measured Tc and Debye temperature).", "Measured: resistivity 51.1 μΩ cm (298 K).", "Measured: resistivity 35 μΩ cm (298 K).", "Measured: resistivity 34 μΩ cm (293 K)."], "structure": {"cell": {"a": 4.482}, "sites": [["Nb", "4a", 0, 0, 0], ["C", "4b", 0.5, 0.5, 0.5]], "relaxed_in": "r²SCAN", "starting_structure": "a measured one from the Crystallography Open Database"}, "ground_state": {"method": "r²SCAN", "program": "dft", "energy_above_hull_meV_per_atom": 5, "magnetic_order": "none"}, "notes_on_the_results": {"notes": ["In μΩ cm, the resistivity is 1207 times the transport coupling, λ_tr, over the square of the plasma energy in eV, times 0.89 for how fully 300 K excites the phonons, and times 0.95 for the rest: the current favours the states that scatter least, and the bands change within kT of the Fermi level. The rise with temperature and the value at 77 K are by Ziman's formula, which at 77 K lay 10 to 80% above the full Boltzmann equation in our tests.", "The mean free path isn't scaled to the converged plasma energy, and its convergence with the mesh for the Fermi surface wasn't checked. With an eighth of the points on the mesh for the Fermi surface, the resistivity comes out 1% lower, and the wire's differs by under 1%. The full mesh's density of states is within 3% of the converged one. The phonons' own mesh wasn't refined. The phonons were calculated directly at none of the wavevectors that would double the primitive cell, so an instability there could be missed."]}, "run_times": {"this_property": ["r²SCAN single point (2 atoms, 7×7×7 k-mesh): 3 s on 4 vCPUs (AMD EPYC 9R45).", "r²SCAN relaxation, 2 runs (2 atoms): 5 s (16×16×16 k-mesh, 4 steps) and 5 s (21×21×21 k-mesh, 2 steps) on 4 vCPUs.", "r²SCAN DFPT electron–phonon coupling with its ground state, Boltzmann resistivity and Eliashberg equations (2 atoms, 15×15×15 k-mesh, 5×5×5 q-mesh, 38×38×38 fine k- and q-mesh): 11 min on 16 vCPUs (Intel Xeon).", "Together these used 3.0 vCPU-hours."]}}